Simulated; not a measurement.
{"formula": "GdYAgIn", "space_group": "F-43m", "property": "optical response and colour of a metal", "method": {"name": "r²SCAN", "program": "dft", "known_error": "In our tests on 21 metals, its reflectance near 633 nm missed the measured one by 4 percentage points in the median, but by 19 to 28 in copper, TiN and AuAl₂, and in an earlier test by 38 in VN."}, "notes": ["The spectrum is that of independent particles, without local fields or spin–orbit coupling. The free electrons' damping isn't calculated, but taken as 0.1 eV. The transitions between bands are smeared by 0.1 eV, and their lifetimes, which would smooth peaks and dips, are left out.", "A reflectance is a flat surface's at normal incidence, and the colour is that of its mirror reflection in daylight. They and ε are means over polarisations. The film is free-standing and has that mean ε, and the sunlight is AM1.5G. The sphere is far smaller than the wavelength, and a value for a range is a mean over photon energy. The dip is the lowest clear local minimum from 390 to 750 nm, and its place is only rough.", "The lowest plasmon is taken as the first energy at which ε₁ rises through zero with an ε₂ under 2, or under 5 if that zero is sharp. The strongest peak of energy loss can lie far higher. Over 8 eV ε₁ often grazes zero, so the plasmon can be many eV wide, and another zero could have counted. Its energy hasn't been tested against measurement.", "The remaining notes are on the crystal's structure and ground state.", "r²SCAN can choose the wrong magnetic order in a metal."], "caution": "The crystal's structure or ground state is in some doubt; see the notes after the results.", "structure": {"cell": {"a": 7.442}, "sites": [["Gd", "4a", 0, 0, 0], ["Y", "4b", 0.5, 0.5, 0.5], ["Ag", "4c", 0.25, 0.25, 0.25], ["In", "4d", 0.75, 0.75, 0.75]], "relaxed_in": "r²SCAN", "starting_structure": "a calculated one from the Alexandria database"}, "values": {"unscreened_plasma_energy_of_free_electrons_eV": 2.04, "polarisation_of_plasmon_and_onset": "in the direction in which the crystal conducts best", "lowest_plasmon_eV": 11.72, "interband_onset_eV": null, "reflectance_percent": {"450 nm": 52, "550 nm": 47, "633 nm": 47, "650 nm": 48}, "permittivity_at_633_nm": {"ε1": 1.5, "ε2": 15}, "dip_in_reflectance": {"wavelength_nm": 560, "reflectance_percent": 47}, "interband_ε2": {"0.5 eV": 53, "0.75 eV": 56, "1 eV": 24, "1.25 eV": 19, "1.5 eV": 22, "2 eV": 15, "3 eV": 8.9, "5 eV": 5.5}, "colour_CIELAB": {"L*": 75, "a*": 1, "b*": -3, "C*": 4}, "sunlight_absorbed_by_an_opaque_piece_percent": 47, "daylight_through_a_10_nm_film_percent": 29, "width_of_hyperbolic_range_eV": null, "absorption_of_a_small_sphere_in_water_um2_per_um3": {"400 to 700 nm": 19, "700 to 1350 nm": 6.6}, "mean_interband_ε2_from_800_to_2500_nm": 34}, "ground_state": {"method": "r²SCAN", "program": "dft", "energy_above_hull_meV_per_atom": 5, "magnetic_order": "antiferromagnetic"}, "notes_on_the_results": {"notes": ["The free electrons' plasma energy is 2.04 eV (2.5 along c, 1.7 at 37° from b and 1.7 at 37° from a). The plasmon is given for light polarised in the direction in which the crystal conducts best. That polarisation's ε₁ first rises through zero at 0.41 eV, but with an ε₂ of 48 that is too damped to count as a plasmon. The lowest zero that is sharp, or has little loss, is the plasmon at 11.72 eV.", "Up to 8 eV, the mean ε₂ of the transitions between bands has local peaks of 10 at 3.6 eV and 6.5 at 6.2 eV. For light polarised in the direction in which the crystal conducts best, the ε₂ of the transitions between bands is already over 1 at 0.3 eV, the lowest energy that is looked at, so no onset is given. A clear window, in which it stays under 1 just above the plasmon, is looked for only where the plasmon lies under 5 eV.", "Between 0.5 and 5 eV, a small sphere of it in water absorbs with its most prominent peak at 3.12 eV, where its cross-section for each volume is 36 μm² per μm³ and ε is −0.78 + 8.2i for the polarisation that absorbs most. By 5 eV that cross-section has risen further, to 79. The sphere's plasmon needs ε₁ near −3.5 and a small ε₂.", "From 5.34 eV to 5.65 eV, ε₁ is negative for one polarisation and positive for another, and that is the widest of several such stretches. But to count as hyperbolic it has to be larger in size than ε₂ in both, and no such range is 0.05 eV wide. Within that stretch it comes nearest at 5.47 eV, where ε is −0.31 + 5.3i along a and 0.27 + 5.0i along c.", "r²SCAN puts the filled d bands of Ag too high, so any transitions from them begin too low, in a true metal by some tenths of an eV. These are the figures of the magnetic order that is given, and can change much with that order. The plasma energy and colour can be far off if the moments are false. Its magnetic order, with its orbitals, has less symmetry than the structure, and so adds to any difference between polarisations. Domains, or warmth, would average that part out. r²SCAN misplaces the f levels of Gd, so the transitions from or to them are unreliable.", "The order of its spins splits polarisations that the structure makes alike, so its contrast between polarisations and any hyperbolic range may owe something to that order, and aren't given as values.", "The remaining notes are on the crystal's structure and ground state.", "In its magnetic order, a distortion strains the crystal by up to 0.9%, which is averaged out in the structure that is given."]}, "run_times": {"this_property": ["r²SCAN single point with independent-particle optics (8 atoms, 1,372 k-points, 154 bands, k·p interpolation between the k-points, spin-polarised): 4.5 min on 16 vCPUs (Intel Xeon)."]}}